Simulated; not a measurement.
{"formula": "Rb2S3", "space_group": "Cmc2_1", "property": "surface energy and band edges", "of": {"face": "(0 0 1)", "terminations": ["Rb, with 2 S at 1.21 Å beneath it as cut", "S, with Rb at 0.30 Å beneath it as cut"]}, "method": {"name": "r²SCAN+rVV10 on a slab", "program": "dft"}, "notes": ["The cut breaks 15.5 Rb–S (3.43 to 4.08 Å) bonds per nm², for the two new faces together.", "The slab's two sides differ, so its energy and stress are their means, and any pair of numbers is in the order of the terminations.", "The slab is bare and stoichiometric. A learned potential (PET-OMat) chose its cut.", "The remaining notes are on the crystal's structure and ground state.", "The gap in r²SCAN+rVV10 is typically 20 to 30% too narrow, by our tests."], "caution": "Some of these results are doubtful; see the notes after them.", "structure": {"cell": {"a": 7.449, "b": 10.387, "c": 7.616}, "sites": [["Rb", "4a", 0, 0.0733, 0], ["Rb", "4a", 0, 0.3957, 0.2258], ["S", "4a", 0, 0.2949, 0.6869], ["S", "8b", 0.2248, 0.3383, 0.8406]], "relaxed_in": "r²SCAN+rVV10", "starting_structure": "a measured one from the Crystallography Open Database", "slab": {"atoms": 30, "thickness_A": 22.8, "surface_cell": {"a": 6.39, "b": 6.39, "gamma": 108.7}}}, "values": {"mean_surface_energy_J_per_m2": null, "ionisation_energy_eV": null, "electron_affinity_eV": null}, "ground_state": {"method": "r²SCAN+rVV10", "program": "dft", "energy_above_hull_meV_per_atom": 0, "magnetic_order": "none"}, "notes_on_the_results": {"notes": ["As cut, the slab has an electric field inside, from a polar cut or from charge that passes between its sides, and it wasn't relaxed. Another termination of this face needn't have one. Such a field tilts a slab's levels, and makes its energy depend on its thickness. So its figures are unreliable, and none is given as a value.", "The remaining notes are on the crystal's structure and ground state.", "Learned potentials relaxed some other structures of this formula and put them higher, and DFT didn't calculate them, so one may still be lower."], "on_the_method": {"known_error": "None applies, since it gives no value."}}, "run_times": {"this_property": ["The learned potential PET-OMat, first guess at the structure, which DFT may not use (10 atoms): 10 s on 4 vCPUs (AMD EPYC).", "The learned potential PET-OMat, screening and relaxations of candidate slabs, 5 runs (at most 128 atoms): from 50 s (1 face) to 4.0 min (15 faces) on 16 vCPUs (Intel Xeon), summing to 8.6 min.", "r²SCAN+rVV10 single point, 17 runs: from 7 s (20 atoms, 32 k-points) to 12 min (100 atoms, 30 k-points, cell with vacuum) on 16 vCPUs, summing to 28 min.", "r²SCAN+rVV10 single point, 5 runs: from 9 s (10 atoms, 45 k-points) to 37 s (30 atoms, 4 k-points, cell with vacuum) on 4 vCPUs (Intel Xeon), summing to 1.9 min.", "r²SCAN+rVV10 single point (20 atoms, 405 k-points): 4 s on one H100 GPU.", "r²SCAN+rVV10 single point, 4 runs: from 7 s (10 atoms, 48 k-points) to 34 s (30 atoms, 12 k-points, cell with vacuum) on 4 vCPUs, summing to 63 s.", "r²SCAN+rVV10 relaxation in a fixed cell (30 atoms, 9 k-points, cell with vacuum, 5 steps): 48 s on 4 vCPUs (AMD EPYC 9R45).", "r²SCAN+rVV10 relaxation in a fixed cell, 5 runs (9 k-points, cell with vacuum): from 14 s (40 atoms, 4 steps) to 29 s (30 atoms, 6 steps) on 16 vCPUs, summing to 2.0 min.", "r²SCAN+rVV10 single point with band energies, 3 runs (40 atoms, bands at 16 k-points, cell with vacuum): from 35 s (9 k-points) to 60 s (12 k-points) on 16 vCPUs, summing to 2.3 min.", "r²SCAN+rVV10 single point with band energies, 2 runs (10 atoms, bands at 1 k-point): 8 s (36 k-points) and 9 s (45 k-points) on 4 vCPUs (Intel Xeon).", "HSE06 single point with band energies (10 atoms, 45 k-points, bands at 3 k-points): 19 s on 16 vCPUs (Intel Xeon).", "HSE06 single point, 3 runs (30 atoms, 4 k-points, cell with vacuum): 39 to 66 s each on 16 vCPUs, summing to 2.4 min.", "Together these used 12 vCPU-hours and 4 s of an H100.", "These runs were for 8 cuts of its faces together."]}}